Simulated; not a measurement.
{"formula": "Ta7Ir6B8", "space_group": "P6/m", "property": "plasma frequency and Fermi velocity", "method": {"name": "r²SCAN", "program": "The DFT code and BoltzTraP2 26.3.1", "known_error": "In our tests on 28 metals, its plasma frequencies missed the measured ones by 13% in the median and were mostly too high, most of all in the magnets Fe and FeSn, at 1.7 and 2.6 times the measured."}, "notes": ["BoltzTraP2 interpolated the bands from 680 irreducible k-points. The sums over the Fermi surface are at 300 K, without spin–orbit coupling. The plasma frequency is Drude's, unscreened. All electrons are taken to have one mean free path λ, which isn't calculated. Correlations that make electrons heavier are left out."], "structure": {"cell": {"a": 9.228, "c": 3.384}, "sites": [["Ta", "1a", 0, 0, 0], ["Ta", "6j", 0.0818, 0.3607, 0], ["Ir", "6k", 0.1542, 0.6407, 0.5], ["B", "2c", "1/3", "2/3", 0], ["B", "6k", 0.0683, 0.8428, 0.5]], "relaxed_in": "r²SCAN", "starting_structure": "a calculated one from the Materials Cloud three-dimensional crystals database, as copied in the data set Massive Atomic Diversity"}, "values": {"plasma_frequency_eV": 3.08, "rms_fermi_velocity_1e5_m_per_s": 3.45, "resistivity_times_mean_free_path_1e-16_ohm_m2": 20.4, "lowest_plasma_frequency_eV": 2.07, "highest_plasma_frequency_eV": 4.46, "resistivity_times_mean_free_path_along_best_axis_1e-16_ohm_m2": 10.5, "resistivity_times_mean_free_path_along_worst_axis_1e-16_ohm_m2": 38.3}, "ground_state": {"method": "r²SCAN", "program": "dft", "energy_above_hull_meV_per_atom": 68, "magnetic_order": "none"}, "notes_on_the_results": {"notes": ["The plasma frequency is 2.07 eV in the ab plane and 4.46 along c, with a root mean square of 3.08.", "The resistivity times λ is 38.3 × 10⁻¹⁶ Ω m² in the ab plane and 10.5 along c, with a harmonic mean of 20.4."]}, "run_times": {"this_property": ["r²SCAN single point with band energies, 7 runs (21 atoms, 300 k-points): from 11 s (bands at 40 k-points) to 43 s (bands at 680 k-points) on 16 vCPUs, summing to 3.0 min.", "BoltzTraP2, band interpolation and Boltzmann transport, 4 runs (21 atoms, 8 bands): from 3 s (40 irreducible k-points) to 6 s (680 irreducible k-points) on 4 vCPUs (Intel Xeon), summing to 16 s.", "Together these used 49 vCPU-minutes."]}}